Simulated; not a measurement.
{"material": "amorphous Hf₉₁Ta₉ oxide", "family": "amorphous high-κ oxides", "design": {"base": "Hf", "second": "Ta", "second_percent": 9, "third": null, "third_percent": 0, "fourth": null, "fourth_percent": 0, "nitrogen": 0}, "nominal_atomic_percent": {"Hf": 29.89, "O": 67.16, "Ta": 2.96}, "method": "One cell of this glass, which learned potentials quenched from the melt and DFT then relaxed. One cell's values scatter about the glass's. Springs kept the hot anions from pairing. So fast a quench leaves more disorder than a real glass has, and the composition may really crystallise or unmix. VASP then calculated the cells in r²SCAN+rVV10 at one k-point, without spin. A cell counts as relaxed if no force is over 0.15 eV/Å. A learned potential proposes how the ions follow a strain or a field, and directions in which it slides are pinned. That can leave one cell's modulus a fifth too high. The moduli are Voigt's averages, an upper bound. Neighbours are counted within 1.32 times the cation's usual distance to its three nearest anions, and their means are over the cations. The mean bond length averages each kind of bond's median. The formation energy is from the elements' crystals and molecules, whose runs had their own cutoff and k-meshes, with no correction. The electrons' responses are plain r²SCAN's. The spectrum is of independent electrons on a finer mesh, with the empty bands raised by HSE06's shift. Tauc's line is fitted where α is 30,000 to 200,000 per cm, and no gap is given where it ends well below the cells' lowest transitions. The index is at 633 nm, from ε∞ in a finite field, with that spectrum's dispersion.", "check_against_measurements": {"summary": "Against measurements on dense films and bulk glasses of oxides and oxynitrides, this method's mean error, and its root-mean-square error in a change, were: density 1% low and 5% (45 cases); Young's modulus 18% low and 21% (29 cases); index 1% high and 3% (34 cases); dielectric constant κ 3% low and 37% (76 cases); Tauc gap 13% low and 23% (31 cases, and 1 with no value). Over amorphous materials of all sorts, they were 1% high and 2% for 50 bond lengths, and 1% high and 13% for 53 coordination numbers. No formation energy or thermal conductivity was compared.", "properties": {"density": {"bar": "met", "least_change_taken_as_resolved": "12%"}, "Young's modulus": {"bar": "missed, with an error in a change of 21% (23% among films), against a bar of 11% and 64% for predicting no change", "least_change_taken_as_resolved": "26%"}, "refractive index": {"bar": "missed, with an error in a change of 4.1% among films, against a bar of 3.5% and 19% for predicting no change", "least_change_taken_as_resolved": "7%"}, "dielectric constant κ": {"bar": "missed, with an error in a change of 37% (45% among films), against a bar of 15% and 90% for predicting no change", "least_change_taken_as_resolved": "57%"}, "Tauc gap": {"bar": "missed, with an error in a change of 23%, against a bar of 9% and 39% for predicting no change", "least_change_taken_as_resolved": "26%"}, "mean bond length": {"bar": "missed, with an error in a change of 2.7% among films, against a bar of 2% and 22% for predicting no change", "least_change_taken_as_resolved": "4%"}, "mean coordination number": {"bar": "missed, with an error in a change of 13% (15% among films), against a bar of 10% and 69% for predicting no change", "least_change_taken_as_resolved": "17%"}}}, "atoms_in_the_cell": {"Hf": 30, "O": 65, "Ta": 2}, "density_g_per_cm3": 9.203, "youngs_modulus_gpa": 136.979, "mean_coordination": 6.312, "mean_bond_length_angstrom": 2.1, "formation_energy_ev_per_atom": -3.676, "static_dielectric_constant": 19.008, "refractive_index": 2.08, "tauc_gap_ev": 5.331, "bulk_modulus_gpa": 132.287, "shear_modulus_gpa": 51.596, "electronic_dielectric_constant": 4.2, "hse06_gap_between_levels_at_gamma_ev": 4.896, "failures": [], "structure_from_the_learned_potential": {"cubic_cell_side_angstrom": 10.702, "positions_angstrom": {"Hf": [[10.333, 4.745, 9.35], [4.891, 1.632, 8.172], [6.786, 3.966, 6.524], [0.936, 1.249, 0.551], [9.639, 0.983, 2.919], [3.745, 3.941, 5.353], [1.178, 9.338, 2.904], [10.258, 6.142, 5.92], [8.02, 5.842, 0.223], [7.164, 3.668, 3.195], [4.421, 2.691, 0.559], [1.825, 2.544, 8.317], [0.954, 7.612, 10.587], [6.198, 10.143, 5.589], [5.773, 6.73, 4.983], [8.615, 9.577, 10.578], [10.254, 5.888, 2.55], [2.917, 8.037, 5.287], [1.582, 3.074, 2.999], [2.528, 6.103, 7.636], [7.763, 2.309, 9.298], [9.396, 9.77, 7.638], [8.602, 8.58, 4.629], [3.199, 6.011, 2.463], [2.391, 9.967, 8.238], [9.767, 3.198, 5.978], [3.876, 9.685, 0.398], [1.27, 0.849, 5.469], [6.005, 0.57, 2.487], [7.565, 6.945, 7.755]], "O": [[6.069, 0.332, 7.312], [6.01, 1.785, 10.163], [5.888, 4.626, 4.56], [0.448, 2.062, 6.959], [2.971, 8.249, 7.316], [10.493, 4.554, 4.517], [0.614, 10.144, 7.062], [7.165, 9.659, 3.608], [1.392, 6.801, 6.077], [10.195, 5.871, 0.437], [10.357, 8.828, 9.67], [5.683, 2.783, 2.18], [8.559, 3.854, 10.256], [6.021, 5.839, 6.885], [10.557, 2.545, 1.94], [4.796, 8.655, 5.242], [7.926, 3.129, 4.974], [9.445, 7.902, 6.665], [4.111, 10.594, 9.27], [3.761, 6.054, 5.535], [8.392, 5.413, 6.356], [5.025, 2.802, 6.297], [7.82, 1.714, 2.716], [4.86, 6.931, 3.108], [9.934, 7.101, 4.144], [8.188, 7.797, 0.925], [5.433, 0.755, 4.36], [6.546, 6.16, 9.497], [8.754, 0.481, 9.158], [2.245, 2.557, 4.894], [6.23, 3.259, 8.335], [2.447, 2.442, 1.311], [3.011, 6.999, 0.723], [7.074, 10.008, 1.116], [4.387, 0.77, 1.215], [7.023, 8.055, 6.004], [2.918, 1.046, 7.172], [2.23, 7.581, 3.41], [8.495, 2.932, 7.501], [1.447, 0.737, 9.41], [2.695, 4.138, 7.154], [8.95, 6.157, 8.976], [0.297, 7.81, 1.786], [4.062, 6.157, 8.841], [6.313, 6.181, 1.28], [9.953, 0.116, 1.022], [1.299, 5.036, 2.325], [8.464, 4.905, 2.228], [9.987, 9.736, 3.606], [4.214, 4.769, 0.758], [1.168, 0.829, 3.215], [0.048, 4.634, 7.335], [7.892, 8.757, 8.744], [2.009, 9.749, 4.804], [3.372, 4.172, 3.369], [7.309, 7.216, 3.59], [5.296, 8.182, 0.161], [2.413, 8.773, 9.831], [10.139, 1.591, 4.805], [4.921, 9.363, 2.289], [3.56, 2.714, 9.388], [1.976, 10.107, 1.22], [8.373, 10.234, 5.977], [1.228, 6.107, 9.187], [0.61, 3.047, 9.87]], "Ta": [[4.835, 6.332, 10.494], [6.407, 8.132, 2.045]]}}, "structure_relaxed_by_dft": {"cubic_cell_side_angstrom": 10.683, "positions_angstrom": {"Hf": [[10.329, 4.746, 9.337], [4.878, 1.627, 8.158], [6.776, 3.943, 6.502], [0.932, 1.246, 0.546], [9.604, 0.981, 2.911], [3.745, 3.926, 5.343], [1.175, 9.33, 2.899], [10.246, 6.134, 5.91], [8.012, 5.829, 0.223], [7.138, 3.673, 3.173], [4.381, 2.685, 0.561], [1.809, 2.538, 8.291], [0.956, 7.607, 10.573], [6.201, 10.116, 5.588], [5.768, 6.717, 4.983], [8.584, 9.557, 10.565], [10.242, 5.881, 2.542], [2.913, 8.022, 5.271], [1.559, 3.075, 3.012], [2.535, 6.094, 7.622], [7.746, 2.304, 9.281], [9.389, 9.752, 7.639], [8.599, 8.566, 4.627], [3.183, 5.995, 2.453], [2.392, 9.948, 8.22], [9.747, 3.195, 5.963], [3.868, 9.658, 0.394], [1.27, 0.843, 5.456], [5.978, 0.578, 2.477], [7.551, 6.932, 7.75]], "O": [[6.067, 0.321, 7.311], [5.994, 1.8, 10.152], [5.865, 4.605, 4.55], [0.429, 2.039, 6.944], [2.98, 8.234, 7.295], [10.515, 4.543, 4.496], [0.619, 10.117, 7.036], [7.157, 9.628, 3.582], [1.391, 6.801, 6.08], [10.177, 5.872, 0.435], [10.336, 8.805, 9.639], [5.656, 2.791, 2.164], [8.541, 3.854, 10.23], [6.016, 5.816, 6.867], [10.524, 2.542, 1.943], [4.8, 8.632, 5.233], [7.926, 3.139, 4.94], [9.436, 7.884, 6.662], [4.107, 10.574, 9.252], [3.757, 6.045, 5.512], [8.395, 5.38, 6.354], [5.017, 2.781, 6.287], [7.789, 1.721, 2.713], [4.856, 6.93, 3.092], [9.912, 7.085, 4.141], [8.153, 7.783, 0.943], [5.432, 0.754, 4.36], [6.54, 6.169, 9.48], [8.744, 0.475, 9.144], [2.244, 2.549, 4.895], [6.218, 3.256, 8.317], [2.429, 2.437, 1.313], [3.023, 7.031, 0.732], [7.052, 10.017, 1.104], [4.365, 0.766, 1.198], [7.019, 8.04, 6.004], [2.911, 1.048, 7.153], [2.207, 7.554, 3.405], [8.471, 2.903, 7.478], [1.443, 0.732, 9.386], [2.697, 4.133, 7.137], [8.943, 6.145, 8.955], [0.282, 7.809, 1.782], [4.062, 6.165, 8.825], [6.297, 6.119, 1.282], [9.939, 0.095, 1.032], [1.302, 5.03, 2.281], [8.456, 4.902, 2.226], [9.98, 9.726, 3.627], [4.163, 4.77, 0.764], [1.164, 0.828, 3.195], [0.064, 4.615, 7.329], [7.873, 8.735, 8.741], [2.023, 9.736, 4.782], [3.349, 4.164, 3.364], [7.298, 7.191, 3.601], [5.308, 8.163, 0.186], [2.408, 8.76, 9.802], [10.133, 1.609, 4.772], [4.902, 9.361, 2.299], [3.544, 2.704, 9.366], [1.973, 10.085, 1.21], [8.361, 10.219, 5.966], [1.242, 6.1, 9.18], [0.607, 3.038, 9.856]], "Ta": [[4.83, 6.32, 10.485], [6.385, 8.114, 2.059]]}}, "run_times": ["melt and quench on the learned potential PET-MAD-S 1.6 (with VASP's single points, to correct its pressure), 6 runs (97 to 101 atoms): 7,076 to 10,209 s each on 4 vCPUs (AMD EPYC).", "r²SCAN+rVV10 relaxation in VASP, 6 runs (97 to 101 atoms): 351 to 631 s each on 16 vCPUs (AMD EPYC).", "r²SCAN response to a field in VASP, 4 runs (97 to 101 atoms): 852 to 1,841 s each on 16 vCPUs (AMD EPYC, Intel Xeon).", "r²SCAN+rVV10 force constants in VASP, 4 runs (97 to 101 atoms): 572 to 919 s each on 16 vCPUs (AMD EPYC).", "r²SCAN+rVV10 elastic constants in VASP, 6 runs (97 to 101 atoms): 888 to 3,008 s each on 16 vCPUs (AMD EPYC).", "HSE06 levels in VASP, 4 runs (97 to 101 atoms): 273 to 450 s each on 16 vCPUs (AMD EPYC).", "r²SCAN optical spectrum in VASP, 4 runs (97 to 101 atoms): 475 to 1,013 s each on 16 vCPUs (AMD EPYC)."]}